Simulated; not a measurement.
{"formula": "C9H5AsS2", "space_group": "P2_1/c", "property": "Bader charges", "method": {"name": "r²SCAN+rVV10, with Bader's analysis of the density", "program": "our DFT code", "known_error": "In our tests on over 100 crystals, our DFT code's and VASP's mean charges of an element differed by 0.01 e in the median, and by about 0.3 e at most, in perchlorates, where our DFT code's match a calculation with all the electrons."}, "notes": ["Sites are numbered by element in the order of the structure's list, and are given only where an element's atoms differ by 0.05 e or more.", "A Bader charge is not an oxidation state: in a salt it's usually smaller, and in an alloy it also counts how the atoms share the space.", "Our own script averages the atoms' charges, and gives any maximum of the density on a bond between two like atoms of a non-metal or metalloid to those atoms."], "caution": "The crystal's structure or ground state is in some doubt; see the notes after the results.", "structure": {"cell": {"a": 10.377, "b": 6.127, "c": 15.244, "beta": 118.55}, "sites": [["C", "4e", 0.0232, 0.1495, 0.1856], ["C", "4e", 0.087, 0.1532, 0.9368], ["C", "4e", 0.0959, 0.5497, 0.3945], ["C", "4e", 0.1651, 0.0644, 0.2314], ["C", "4e", 0.2029, 0.6365, 0.7028], ["C", "4e", 0.2417, 0.6391, 0.4446], ["C", "4e", 0.2907, 0.1677, 0.3112], ["C", "4e", 0.3377, 0.5113, 0.5202], ["C", "4e", 0.4162, 0.0523, 0.341], ["H", "4e", 0.0045, 0.1966, 0.713], ["H", "4e", 0.2702, 0.7066, 0.9235], ["H", "4e", 0.2848, 0.177, 0.8431], ["H", "4e", 0.4531, 0.5379, 0.5699], ["H", "4e", 0.4744, 0.5921, 0.1015], ["As", "4e", 0.0793, 0.6737, 0.1029], ["S", "4e", 0.2567, 0.2217, 0.035], ["S", "4e", 0.3887, 0.6861, 0.7738]], "relaxed_in": "r²SCAN+rVV10", "starting_structure": "a measured one from the Crystallography Open Database"}, "values": {"mean_charges_e": {"C": -0.19, "H": 0.09, "As": 0.78, "S": 0.24}, "charges_of_unlike_sites_e": {"C1": -0.02, "C2": -0.58, "C3": 0.02, "C4": 0.02, "C5": -0.58, "C6": -0.01, "C7": 0.0, "C8": -0.28, "C9": -0.27}, "mean_basin_volumes_Å3": {"C": 11.4, "H": 6.2, "As": 26.9, "S": 25.9}}, "ground_state": {"method": "r²SCAN+rVV10", "program": "our DFT code", "energy_above_hull_meV_per_atom": 274, "magnetic_order": "none"}, "notes_on_the_results": {"notes": ["The remaining notes are on the crystal's structure and ground state.", "In our tests on crystals of molecules, so narrow a gap in r²SCAN+rVV10 was typically 25 to 40% narrower than HSE06's, which may itself be too narrow."]}, "run_times": {"this_property": ["Our DFT code, r²SCAN+rVV10 single point with Bader charges (68 atoms, 50 k-points): 45 s on 16 vCPUs (Intel Xeon)."]}}